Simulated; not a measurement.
{"material": "amorphous Bi₆₉Si₁₆Nb₁₅ oxide", "family": "optical oxide films and glasses", "design": {"base": "Bi", "second": "Nb", "second_percent": 15, "third": "Si", "third_percent": 16, "fourth": null, "fourth_percent": 0}, "nominal_atomic_percent": {"Bi": 25.27, "Nb": 5.49, "O": 63.37, "Si": 5.86}, "method": "One cell of this glass, which learned potentials quenched from the melt and DFT then relaxed. One cell's values scatter about the glass's. Springs kept the hot anions from pairing. So fast a quench leaves more disorder than a real glass has, and the composition may really crystallise or unmix. VASP then calculated the cells in r²SCAN+rVV10 at one k-point, without spin. A cell counts as relaxed if no force is over 0.15 eV/Å. A learned potential proposes how the ions follow a strain or a field, and directions in which it slides are pinned. That can leave one cell's modulus a fifth too high. The moduli are Voigt's averages, an upper bound. Neighbours are counted within 1.32 times the cation's usual distance to its three nearest anions, and their means are over the cations. The mean bond length averages each kind of bond's median. The formation energy is from the elements' crystals and molecules, whose runs had their own cutoff and k-meshes, with no correction. The electrons' responses are plain r²SCAN's. ε∞ and the Born charges are from our DFT code, by perturbation theory on a 3×3×3 mesh, and the ions' part of κ from its r²SCAN+rVV10 forces at one k-point. For the charges and the ions' part, our DFT code first relaxed each cell's atoms and volume again, in r²SCAN+rVV10. ε∞, the other values and any relaxed structure shown are of the cells as VASP had relaxed them. The spectrum is VASP's, of independent electrons on a 2×2×2 mesh, with the empty bands raised by HSE06's shift. Tauc's line is fitted where α is 30,000 to 200,000 per cm, and no gap is given where it ends well below the cells' lowest transitions. The index is at 633 nm, from our DFT code's ε∞, with that spectrum's dispersion.", "check_against_measurements": {"summary": "Against measurements on dense films and bulk glasses of oxides and oxynitrides, this method's mean error, and its root-mean-square error in a change, were: density 1% low and 5% (45 cases); Young's modulus 18% low and 21% (29 cases); index 1% high and 3% (34 cases); dielectric constant κ 3% low and 37% (76 cases); Tauc gap 13% low and 23% (31 cases, and 1 with no value). Over amorphous materials of all sorts, they were 1% high and 2% for 50 bond lengths, and 1% high and 13% for 53 coordination numbers. No formation energy or thermal conductivity was compared. Those cases had ε∞, the Born charges and the forces from VASP, so the index and κ with our DFT code's haven't been compared with measurements.", "properties": {"density": {"bar": "met", "least_change_taken_as_resolved": "12%"}, "Young's modulus": {"bar": "missed, with an error in a change of 21% (23% among films), against a bar of 11% and 64% for predicting no change", "least_change_taken_as_resolved": "26%"}, "refractive index": {"bar": "missed, with an error in a change of 4.1% among films, against a bar of 3.5% and 19% for predicting no change", "least_change_taken_as_resolved": "7%"}, "dielectric constant κ": {"bar": "missed, with an error in a change of 37% (45% among films), against a bar of 15% and 90% for predicting no change", "least_change_taken_as_resolved": "57%"}, "Tauc gap": {"bar": "missed, with an error in a change of 23%, against a bar of 9% and 39% for predicting no change", "least_change_taken_as_resolved": "26%"}, "mean bond length": {"bar": "missed, with an error in a change of 2.7% among films, against a bar of 2% and 22% for predicting no change", "least_change_taken_as_resolved": "4%"}, "mean coordination number": {"bar": "missed, with an error in a change of 13% (15% among films), against a bar of 10% and 69% for predicting no change", "least_change_taken_as_resolved": "17%"}}}, "atoms_in_the_cell": {"Bi": 26, "Nb": 6, "O": 66, "Si": 6}, "density_g_per_cm3": 7.262, "youngs_modulus_gpa": 56.151, "mean_coordination": 5.342, "mean_bond_length_angstrom": 2.171, "formation_energy_ev_per_atom": -1.94, "static_dielectric_constant": 23.299, "refractive_index": 2.234, "tauc_gap_ev": 3.58, "bulk_modulus_gpa": 42.541, "shear_modulus_gpa": 21.934, "electronic_dielectric_constant": 4.701, "hse06_gap_between_levels_at_gamma_ev": 3.591, "failures": [], "structure_from_the_learned_potential": {"cubic_cell_side_angstrom": 12.03, "positions_angstrom": {"Bi": [[1.075, 7.536, 5.778], [3.532, 6.178, 3.471], [9.385, 9.785, 4.958], [4.094, 5.954, 9.119], [7.721, 2.814, 7.562], [3.414, 10.414, 4.618], [5.134, 12.016, 8.061], [3.77, 3.222, 1.379], [0.894, 0.881, 3.42], [11.741, 9.001, 1.965], [6.716, 0.885, 4.797], [1.947, 11.106, 11.017], [8.038, 10.013, 8.693], [6.157, 5.524, 0.271], [4.996, 9.008, 10.764], [1.41, 2.982, 10.462], [7.928, 6.571, 8.633], [1.422, 3.685, 6.247], [5.515, 8.368, 6.749], [7.369, 0.5, 11.052], [9.675, 6.593, 3.309], [10.208, 2.696, 4.779], [11.009, 8.602, 10.348], [7.225, 4.118, 3.334], [10.138, 4.679, 0.05], [1.547, 5.82, 0.557]], "Nb": [[6.248, 8.906, 2.98], [8.107, 8.975, 0.06], [2.459, 9.43, 8.218], [0.076, 11.609, 6.604], [4.687, 2.854, 10.358], [10.498, 1.048, 8.786]], "O": [[7.973, 2.257, 2.615], [7.624, 8.195, 7.295], [10.695, 11.642, 5.455], [2.859, 7.526, 1.878], [4.453, 9.623, 2.205], [5.725, 9.917, 4.493], [7.145, 8.529, 10.235], [1.412, 11.806, 5.176], [2.937, 1.339, 3.347], [9.644, 8.267, 8.881], [1.815, 9.922, 2.536], [5.797, 6.434, 7.922], [10.157, 4.744, 9.91], [10.635, 2.069, 2.621], [2.135, 7.669, 7.669], [4.536, 0.643, 5.41], [8.744, 0.914, 9.543], [7.238, 10.46, 1.558], [0.219, 1.207, 7.476], [6.648, 8.1, 0.907], [10.726, 11.305, 8.224], [6.296, 11.201, 9.778], [2.801, 9.509, 0.101], [11.903, 6.715, 10.243], [3.306, 3.145, 9.115], [1.181, 9.572, 9.769], [0.187, 4.138, 0.052], [9.747, 2.264, 7.459], [11.099, 4.326, 5.937], [9.408, 7.715, 11.782], [5.982, 1.765, 9.593], [6.903, 0.878, 7.03], [10.301, 6.808, 5.374], [0.451, 2.524, 4.627], [5.619, 7.301, 3.477], [4.27, 8.544, 8.766], [8.835, 11.301, 3.593], [1.809, 5.604, 5.399], [9.603, 9.761, 1.443], [4.49, 6.969, 10.965], [8.743, 5.291, 6.987], [3.487, 10.271, 6.84], [3.587, 1.72, 11.467], [7.881, 5.183, 1.568], [5.325, 2.363, 3.736], [2.826, 8.282, 4.806], [0.708, 4.469, 9.087], [2.908, 4.343, 11.635], [9.367, 2.734, 0.3], [6.199, 10.283, 7.379], [5.505, 4.596, 9.918], [8.531, 10.545, 11.088], [11.084, 9.116, 3.919], [11.562, 1.454, 10.187], [2.194, 4.847, 2.278], [11.151, 6.104, 7.779], [3.303, 3.104, 5.359], [0.875, 9.951, 7.121], [9.369, 4.494, 3.792], [3.335, 10.9, 9.529], [4.876, 5.098, 1.952], [7.657, 2.777, 5.411], [8.063, 8.589, 3.604], [11.579, 6.883, 2.178], [5.584, 3.347, 0.138], [9.103, 0.354, 1.23]], "Si": [[9.31, 1.923, 1.711], [8.702, 11.017, 2.016], [2.996, 9.15, 1.704], [11.48, 5.472, 9.257], [3.949, 1.907, 4.519], [10.26, 5.604, 6.484]]}}, "structure_relaxed_by_dft": {"cubic_cell_side_angstrom": 11.816, "positions_angstrom": {"Bi": [[0.79, 7.441, 5.751], [3.281, 6.164, 3.449], [9.235, 9.155, 4.772], [3.942, 5.982, 8.988], [7.553, 2.521, 7.638], [3.047, 10.362, 4.746], [4.789, 11.769, 8.029], [3.618, 3.261, 1.391], [0.737, 0.746, 3.287], [11.752, 8.937, 1.806], [6.642, 0.613, 4.828], [2.156, 11.473, 11.021], [7.771, 9.961, 8.392], [6.124, 5.463, 0.274], [4.879, 8.936, 10.718], [1.362, 3.05, 10.111], [7.812, 6.532, 8.444], [1.443, 3.648, 6.054], [5.52, 8.103, 6.245], [7.181, 0.48, 10.954], [9.54, 6.136, 2.971], [9.939, 2.526, 4.824], [10.789, 8.789, 9.999], [6.894, 3.926, 3.489], [10.036, 4.805, 11.713], [1.619, 6.081, 0.289]], "Nb": [[6.358, 8.578, 2.9], [7.986, 8.739, 11.749], [2.246, 9.183, 8.303], [11.738, 11.145, 6.702], [4.613, 2.909, 10.142], [10.35, 1.016, 8.809]], "O": [[7.86, 2.199, 2.614], [7.537, 8.039, 6.874], [10.152, 11.181, 5.877], [2.675, 7.715, 1.905], [4.623, 9.471, 2.42], [6.607, 9.59, 4.453], [6.979, 8.363, 9.993], [1.029, 11.243, 5.037], [2.832, 1.011, 3.479], [9.386, 8.241, 8.547], [2.061, 10.196, 2.692], [5.607, 6.471, 7.729], [10.047, 4.81, 9.57], [10.513, 2.139, 2.581], [2.063, 7.443, 7.533], [4.547, 0.873, 5.485], [8.486, 1.054, 9.403], [7.341, 10.166, 1.494], [0.237, 0.965, 7.586], [6.513, 7.851, 0.868], [10.518, 10.965, 8.594], [6.084, 10.951, 9.672], [3.006, 9.79, 0.294], [11.763, 6.847, 9.869], [3.293, 2.992, 8.807], [1.125, 9.526, 9.777], [0.305, 4.336, 11.65], [9.641, 2.152, 7.366], [10.927, 4.215, 5.802], [9.152, 7.399, 11.439], [5.873, 1.705, 9.455], [6.927, 0.507, 7.022], [9.895, 6.664, 5.135], [0.42, 2.265, 4.676], [5.608, 7.13, 3.667], [3.882, 8.279, 8.948], [9.139, 10.889, 3.423], [1.657, 5.535, 5.094], [9.711, 9.581, 1.119], [4.499, 6.752, 10.979], [8.528, 5.095, 6.901], [2.81, 10.443, 7.005], [3.443, 1.386, 11.17], [7.766, 5.278, 1.886], [5.197, 2.158, 3.361], [2.564, 8.263, 4.797], [0.809, 4.596, 8.712], [3.021, 4.117, 11.232], [9.169, 2.861, 0.299], [5.669, 9.911, 7.352], [5.51, 4.504, 9.642], [8.411, 10.354, 10.754], [11.121, 8.642, 3.755], [11.228, 1.625, 10.253], [2.081, 4.985, 2.056], [10.923, 6.14, 7.437], [3.28, 3.276, 4.868], [0.41, 9.399, 7.214], [8.97, 4.352, 4.096], [3.351, 10.707, 9.514], [4.768, 5.063, 1.907], [7.356, 2.556, 5.4], [8.283, 7.949, 3.134], [11.636, 6.9, 1.279], [5.432, 3.179, 0.163], [9.066, 0.397, 1.135]], "Si": [[9.177, 1.982, 1.662], [8.826, 10.768, 1.86], [3.121, 9.292, 1.843], [11.351, 5.593, 8.922], [3.922, 1.895, 4.339], [9.961, 5.469, 6.246]]}}, "run_times": ["r²SCAN response to a field in our DFT code, 8 runs (98 to 104 atoms): 35 to 45 s each on one H100.", "r²SCAN+rVV10 relaxation in our DFT code, 4 runs (98 to 104 atoms): 116 to 273 s each on 8 vCPUs (AMD EPYC, Intel Xeon).", "r²SCAN+rVV10 force constants in our DFT code, along moves proposed by the learned potential PET-MAD-S 1.6, 4 runs (98 to 104 atoms): 218 to 520 s each on 8 vCPUs (AMD EPYC, Intel Xeon)."]}